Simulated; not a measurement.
{"formula": "C28H18Eu2N4O16S2", "space_group": "P-1", "property": "magnetic moments under pressure", "method": {"name": "r²SCAN+rVV10, from cells of slightly less and more volume with the shape and atoms relaxed, at 0 K", "program": "dft", "known_error": "In our tests of r²SCAN on three strongly magnetic metals, the net moment's fall with pressure was within 12% of the measured one in two of them, but three times too small in YFe₂, and in 29 crystals whose d ln m/d ln V was 1 or more, another meta-GGA found no magnetic order in half, and typically differed by a factor of two in the rest."}, "notes": ["The remaining notes are on the crystal's structure and ground state.", "r²SCAN can make the volume of a compound of divalent Eu 5% too small. It also binds trivalent Eu too weakly, by about 0.6 eV for each Eu atom beyond its usual error, in our test against measurement."], "caution": "The crystal's structure or ground state is in some doubt; see the notes after the results.", "values": {"log_moment_slope_with_log_volume": 0.17, "hydrostatic_bulk_modulus_GPa": 22.8}, "structure": {"cell": {"a": 7.493, "b": 9.514, "c": 10.107, "alpha": 100.18, "beta": 98.62, "gamma": 93.82}, "sites": [["N", "2i", 0.076, 0.2547, 0.327], ["N", "2i", 0.2015, 0.6807, 0.727], ["H", "2i", 0.0305, 0.7965, 0.014], ["H", "2i", 0.1514, 0.9006, 0.7407], ["H", "2i", 0.2603, 0.3802, 0.6923], ["H", "2i", 0.3406, 0.6949, 0.7484], ["H", "2i", 0.312, 0.6882, 0.0824], ["H", "2i", 0.3668, 0.476, 0.4155], ["H", "2i", 0.373, 0.0822, 0.6971], ["H", "2i", 0.469, 0.4753, 0.1196], ["H", "2i", 0.4901, 0.0938, 0.8417], ["Eu", "2i", 0.3118, 0.0861, 0.381], ["C", "2i", 0.0231, 0.6911, 0.368], ["C", "2i", 0.0266, 0.159, 0.6336], ["C", "2i", 0.0435, 0.3092, 0.0059], ["C", "2i", 0.0489, 0.5695, 0.0146], ["C", "2i", 0.0903, 0.5554, 0.6871], ["C", "2i", 0.0969, 0.7895, 0.7164], ["C", "2i", 0.0851, 0.4028, 0.3452], ["C", "2i", 0.1243, 0.4126, 0.6735], ["C", "2i", 0.2021, 0.6504, 0.398], ["C", "2i", 0.2263, 0.328, 0.0543], ["C", "2i", 0.2315, 0.5058, 0.388], ["C", "2i", 0.2376, 0.583, 0.0611], ["C", "2i", 0.3249, 0.4644, 0.0807], ["C", "2i", 0.3669, 0.7518, 0.453], ["O", "2i", 0.0613, 0.9196, 0.3055], ["O", "2i", 0.1659, 0.1222, 0.5847], ["O", "2i", 0.2221, 0.062, 0.0978], ["O", "2i", 0.3564, 0.8853, 0.4967], ["O", "2i", 0.4385, 0.2436, 0.2416], ["O", "2i", 0.4823, 0.1645, 0.0092], ["O", "2i", 0.4919, 0.0675, 0.7438], ["O", "2i", 0.4797, 0.2959, 0.5352], ["S", "2i", 0.3474, 0.1856, 0.0983]], "relaxed_in": "r²SCAN+rVV10", "starting_structure": "a measured one from the Crystallography Open Database"}, "ground_state": {"method": "r²SCAN+rVV10", "program": "dft", "energy_above_hull_meV_per_atom": 177, "magnetic_order": "ferromagnetic", "kind_of_order_is_decided_in_this_method": false}, "notes_on_the_results": {"notes": ["With 2% less and more volume (steps of 0.02 in ln V), and the shape and atoms relaxed, in the same magnetic order, the pressure changes by +0.49 and −0.43 GPa, which is a bulk modulus of 22.8 GPa. Each 1% of volume changes a by 0.07%, b by 0.17% and c by 0.48%, and the angles too.", "The integral of the spin density's size, which is 0.18 μB per atom, changes by −0.38% when squeezed and by +0.31% when stretched, so d ln m/d ln V is 0.17. The net moment changes by +0.002 and −0.001 μB per formula unit.", "The remaining notes are on the crystal's structure and ground state.", "Its Eu has a moment of about 6 μB, which marks it as trivalent, or nearly so. The real trivalent ion has no moment in its ground state, since its orbital moment, which is left out here, cancels its spin. r²SCAN+rVV10 also puts its one empty majority-spin 4f level at or just above the Fermi level, which closes any real gap or makes it far too narrow.", "The magnetic order is undecided, since the lowest states are too close to rank with confidence.", "The ground state's Fermi level lies about 0.2 eV below a gap of about 2.9 eV, with 2 holes between them for every 70 atoms. A functional without exact exchange, or a high symmetry, can spread out a carrier that the real crystal traps. r²SCAN puts europium's filled 4f states too high, which often closes a gap, and then makes its magnetic order unreliable. In that functional the crystal's electrons nearly fill whole bands, so the real one may well be a semiconductor.", "r²SCAN+rVV10 can choose the wrong magnetic order in a metal."]}, "run_times": {"this_property": ["r²SCAN+rVV10 relaxation in a fixed cell, 11 runs (70 atoms, 150 k-points, spin-polarised): from 6.9 min to 23 min (both of those: 10 steps) on 16 vCPUs (Intel Xeon), summing to 2.2 h."]}}